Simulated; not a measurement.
{"formula": "Ag2ScInO4", "space_group": "P-3m1", "property": "point defect", "of": {"defect": "Mg on Sc's site"}, "method": {"name": "r²SCAN supercell at one k-point, searched from several starting structures in PBEsol, relaxed in VASP, given its energies by single points in our DFT code, corrected for its size, and set against HSE06's band edges", "program": "VASP 6.6.1 for the supercells' structures, with our DFT code for their energies, our DFT code for the band edges and the permittivity, and pydefect 0.10.1 for the correction", "known_error": "Twenty-four acceptors' levels were 0.26 eV from measured ones on average, and mostly too deep, and localised holes were up to 0.8 eV too deep; formation energies were 0.5 eV off for Schottky and Frenkel pairs, nearly all in halides, and a like calculation of neutral oxygen vacancies was 0.8 eV off. All those tests but the oxygen vacancies' had VASP's energies for the supercells, and not our DFT code's. The cells weren't relaxed again in our DFT code, which would usually change the energies only slightly."}, "notes": ["Charges from +1 to −1 were calculated, in a supercell of 72 atoms whose images lie 9.7 Å apart. There, at one mean-value k-point, away from Γ, VASP relaxed eight defect structures with PBEsol, and then, with r²SCAN, the best at each charge that the defect held. A relaxation stops, often at its first step in the second functional, once it is predicted to gain under 4 meV more in the first or 8 meV in the second, and that gain is counted. One that runs out of steps may have up to 50 meV left. The size correction (after Kumagai and Oba) uses a static permittivity of 7.9 to 11.8 by axis.", "Only the nearest neighbours are listed, so longer bonds may be left out.", "The remaining notes are on the crystal's structure and ground state.", "r²SCAN puts Cu's and Ag's filled d levels too high, so such a compound's gap is typically 0.8 to 1.5 eV too narrow, and can close."], "caution": "Some of these results are doubtful; see the notes after them.", "values": {"host_band_gap_eV": 2.18, "stable_charges": [0, -1], "further_charges_may_be_stable": true, "transition_levels": [{"charges": "0/-1", "above_valence_band_eV": 0.38, "below_conduction_band_eV": 1.8}], "formation_energy_with_fermi_level_at_valence_band_top_eV": {"0": 1.34, "-1": 1.72}, "formation_energy_with_fermi_level_in_mid_gap_eV": 0.63, "growth_for_these_energies": {"chemical_potentials_from_elements_at_0_K_eV": {"Mg": -5.26, "Sc": -8.61}, "in_equilibrium_with": ["elemental Ag", "solid AgInO₂ from the Materials Project", "solid AgScO₂ from the Materials Project", "solid In₂O₃ from the Materials Project", "solid MgO from the Materials Project"]}, "unpaired_electrons": {"0": 1, "-1": 0}}, "structure": {"cell": {"a": 3.243, "c": 12.524}, "sites": [["Ag", "2d", "1/3", "2/3", 0.246], ["Sc", "1a", 0, 0, 0], ["In", "1b", 0, 0, 0.5], ["O", "2d", "1/3", "2/3", 0.0805], ["O", "2d", "1/3", "2/3", 0.4126]], "relaxed_in": "r²SCAN", "starting_structure": "a calculated one from the Open Quantum Materials Database"}, "ground_state": {"method": "r²SCAN", "program": "our DFT code", "energy_above_hull_meV_per_atom": 3, "magnetic_order": "none"}, "notes_on_the_results": {"notes": ["Aligned by the mean electrostatic potential, HSE06's valence-band top lies 0.64 eV below r²SCAN's, and its conduction-band bottom 0.29 eV above r²SCAN's, whose gap is 1.26 eV with the supercell's settings. Unless it is said below, a deep level stays put while those edges move, so its depth changes by that edge's shift.", "The formation energies and levels are from single points in our DFT code with r²SCAN, at the same k-point, on the structures that VASP relaxed: the perfect cell's and the defect's at a charge of −1, and also as the trapped hole distorts it. The elements' energies are our DFT code's too, as the chemical potentials are. The structures, the spins, the orbitals that decide which states count and the relaxation that follows a capture are VASP's. So are r²SCAN's own gap and band edges above.", "At the level (0/−1) the hole is localised on and around one Ag (one with 2 O neighbours), though it is at the point of spreading. Its energy is taken from the orbital that it empties, in the distorted cell with that orbital filled, since r²SCAN would spread it out, and moves with the valence-band top from r²SCAN to HSE06. In our tests holes that spread this far over their neighbours came out 0.2 to 0.3 eV too deep in a cell of the usual size. It isn't known whether the defect can turn positive, since no starting structure put a second hole into the first one's distortion.", "At a charge of −1, it has 6 O at 2.15 Å, where Sc had 6 O at 2.13 Å. At a charge of 0 the defect has the localised hole. 17% of its orbital is on one Ag, with 22% in all on three more Ag, up to 5.6 Å away. The first Ag's 2 bonds to O, of 2.06 to 2.09 Å, shorten by 0.02 Å. Farther out, one Mg at 3.60 Å moves most, by 0.07 Å outwards.", "By these energies the crystal can't form from O₂ at 1000 K and 1 bar (−1.10 eV for O), so, of the growths that its competing phases allow, the one that needs the least of that gas is taken, whether or not it is the best. These energies put the crystal 3 meV per atom above its competing phases of other formulas, which is within the functional's error, so it is taken as level with them, which narrows the chemical potentials' range or fixes them.", "The following capture's numbers are only for information, and aren't settled, since the carrier is loosely trapped, and in GaN such a one's emission came out 0.8 eV too low. At a charge of 0 the defect can capture an electron from the conduction-band bottom, which frees 1.80 eV. The atoms then move, by 0.9 amu^½ Å in mass-weighted distance, and give 0.26 eV to phonons, so the emission peaks at 1.53 eV. Of that relaxation, 0.14 eV is the correction for the cell's size, mostly for the ions' polarisation beyond it. The motion and its forces are only those within the cell. By the forces that set off that motion, the phonons' mean energy is 60 meV, and so the Huang–Rhys factor is 4.4. That makes the band 0.30 eV wide at half its height in the cold, and 0.33 eV at 300 K. The two states' parabolas cross 2.2 eV up, which is the classical barrier to capture without light. Any error in HSE06's gap passes into these energies.", "With the Fermi level less than 0.46 eV below the conduction-band bottom its energy is below zero, so it would form until it had pushed the Fermi level back."]}, "run_times": {"this_property": ["Our DFT code, r²SCAN single point (8 atoms, 98 k-points): 7 s on 4 vCPUs (Intel Xeon).", "Our DFT code, HSE06 single point with band energies (8 atoms, 225 k-points, bands at 2 k-points): 63 s on 16 vCPUs (AMD EPYC).", "Our DFT code, r²SCAN single point with band energies (8 atoms, 225 k-points, bands at 4 k-points): 7 s on 4 vCPUs (Intel Xeon).", "Our DFT code, r²SCAN DFPT Γ-point phonons, permittivity and Born charges with their ground state (8 atoms, 225 k-points, further k-points of its own for the field's response): 25 s on 16 vCPUs (AMD EPYC).", "pydefect, finite-size charge corrections, 12 runs: 2 to 3 s each on 4 vCPUs (Intel Xeon), summing to 28 s.", "Our DFT code, r²SCAN single point, 3 runs (72 atoms, 1 k-point): from 25 s to 30 s (both of those: charged cell) on 4 vCPUs (Intel Xeon), summing to 80 s.", "Our DFT code, r²SCAN single point with band energies (8 atoms, 225 k-points, bands at 19 k-points): 15 s on 4 vCPUs (Intel Xeon).", "Its runs, timed or not, include those on the perfect crystal, and any on an element, but not those behind its hull of competing phases."]}}